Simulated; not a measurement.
{"formula": "AuCr2Se4", "space_group": "Fd-3m", "property": "lattice thermal conductivity", "of": {"temperature_K": 600}, "method": {"name": "the phonons' Boltzmann equation with three-phonon, four-phonon and isotope scattering but none by electrons or spins, and wave-like tunnelling between branches, on forces from r²SCAN", "program": "The DFT code, phono3py 4.13 and FourPhonon 1.3, with our own scripts for the force constants", "known_error": "In our test on six metals, against the lattice's part in published calculations that have the electrons' scattering, three came within 15% and three were about 2 to 4 times too high, and four carbides and nitrides that we checked for their high values were 4 to 9 times too high."}, "notes": ["The crystal is taken as perfectly ordered, and any mixing of its elements on one kind of site, as in a solid solution, would usually lower the conductivity, and greatly if their masses differ widely.", "The conductivity is a mean over directions, for the perfect lattice as it is at 0 K, whether or not that survives to this temperature.", "The force constants were fitted to the forces in 44 randomly displaced supercells, without the long-range forces of Born charges, which need a gap.", "The forces are those of the ferromagnetic state that was calculated, at 0 K. Heat that the spins carry is left out, and so is their scattering of phonons. That scattering would lower the lattice's part, above all where the spins are disordered.", "In r²SCAN the crystal has no gap, or one of under 0.1 eV. Heat that electrons carry, which is most of a good metal's, is left out, and so is their scattering of phonons. In our test, InAs, InSb and black phosphorus, whose calculated gaps are under 0.1 eV, came within 13% of their measured conductivities. Cu, TiC and θ-TaN came within 15% of the lattice's part in published calculations that have that scattering, but W was 4 times as high. Al was about 2 to 3.5 times as high as published even without it. TiN, HfN, TaC and NbC, which were checked for their high values, were 4 to 9 times as high as published lattice parts.", "The strongest bonds set the cubic forces' share, which says little of a loosely held atom.", "The carriers' medians are weighted by the heat that each mode carries, and that of the free path needn't be the product of the other two. These medians follow whichever modes still carry the heat, so more scattering can raise them.", "Branches are counted from the lowest at each wavevector.", "The phonons' mesh has 729 wavevectors, and a listed mode's share of the heat is that of all its equivalent wavevectors together. The modes nearest Γ also stand for the longer waves that the mesh misses, so their shares, and those of the lowest frequencies, depend on the mesh. The four-phonon rates are sampled at random, so the lifetime and share of a mode that is scattered mostly that way can be far off.", "Tunnelling between branches is in the conductivity, and is left out of the shares of the heat and of the medians.", "The heat capacity and the diffusivity too are the vibrations' alone.", "The supercells' electrons are smeared by 0.2 eV, which weakens any anomaly that comes from the Fermi surface.", "Wavevectors q are in the reciprocal axes of the conventional cell.", "The values leave out spin–orbit coupling.", "The remaining notes are on the crystal's structure and ground state.", "Without a U, r²SCAN can turn an insulating sulfide or selenide with moments into a metal, as r²SCAN did GaV₄S₈ in our tests, though most such metals had no gap in HSE06 either.", "r²SCAN can give a metal moments that are too large, or that the real one lacks, and can choose the wrong order."], "caution": "Some of these results are doubtful; see the notes after them.", "structure": {"origin_choice": 2, "cell": {"a": 10.631}, "sites": [["Au", "8a", 0.125, 0.125, 0.125], ["Cr", "16d", 0.5, 0.5, 0.5], ["Se", "32e", 0.2627, 0.2627, 0.2627]], "relaxed_in": "r²SCAN", "starting_structure": "a calculated one from the Open Quantum Materials Database"}, "values": {"conductivity_W_per_m_K": 1.7, "isotopically_pure_conductivity_W_per_m_K": 1.7, "conductivity_in_100_nm_grains_W_per_m_K": 1.2, "frequency_below_which_heat_is_carried_in_100_nm_grains_cm-1": {"50%": 36, "90%": 123}, "percent_of_heat_by_the_lowest_three_branches_in_100_nm_grains": 65, "lattice_thermal_diffusivity_mm2_per_s": 0.88, "isochoric_heat_capacity_MJ_per_m3_K": 1.9, "heat_carriers": {"median_free_path_nm": 34, "median_speed_km_per_s": 1.6, "median_lifetime_ps": 18, "percent_of_heat_capacity_that_carries_half_the_heat": 0.51}, "frequency_below_which_heat_is_carried_cm-1": {"50%": 26, "90%": 106}, "percent_of_heat_by_frequency_cm-1": {"0 to 20": 25, "20 to 40": 45, "40 to 60": 7, "60 to 80": 3, "80 to 100": 8, "100 to 120": 4, "120 to 140": 3, "over 140": 5}, "percent_of_heat_by_branch": {"1": 26, "2": 29, "3": 22, "4": 1, "5": 0, "6": 0, "7 to 42": 23}, "modes_that_carry_the_most_heat": [{"branch": 3, "at": "q = (1/9, 1/9, 1/9)", "equivalent_wavevectors": 8, "frequency_cm-1": 24, "speed_km_per_s": 3.9, "lifetime_ps": 40, "percent_of_heat": 11.0}, {"branch": 1, "at": "q = (2/9, 0, 0)", "equivalent_wavevectors": 6, "frequency_cm-1": 13, "speed_km_per_s": 1.8, "lifetime_ps": 110, "percent_of_heat": 4.7}, {"branch": 2, "at": "q = (2/9, 0, 0)", "equivalent_wavevectors": 6, "frequency_cm-1": 13, "speed_km_per_s": 1.8, "lifetime_ps": 110, "percent_of_heat": 4.7}, {"branch": 1, "at": "q = (1/9, 1/9, 1/9)", "equivalent_wavevectors": 8, "frequency_cm-1": 10, "speed_km_per_s": 1.6, "lifetime_ps": 85, "percent_of_heat": 4.1}, {"branch": 2, "at": "q = (1/9, 1/9, 1/9)", "equivalent_wavevectors": 8, "frequency_cm-1": 10, "speed_km_per_s": 1.6, "lifetime_ps": 85, "percent_of_heat": 4.1}, {"branch": 3, "at": "q = (2/9, 0, 0)", "equivalent_wavevectors": 6, "frequency_cm-1": 26, "speed_km_per_s": 3.6, "lifetime_ps": 24, "percent_of_heat": 4.0}, {"branch": 2, "at": "q = (2/9, 2/9, 0)", "equivalent_wavevectors": 12, "frequency_cm-1": 19, "speed_km_per_s": 1.9, "lifetime_ps": 52, "percent_of_heat": 3.9}, {"branch": 1, "at": "q = (1/3, 1/9, 1/9)", "equivalent_wavevectors": 24, "frequency_cm-1": 20, "speed_km_per_s": 1.8, "lifetime_ps": 28, "percent_of_heat": 3.6}], "heat_capacity_weighted_anharmonic_linewidth_percent_of_frequency": 3.9, "cubic_forces_at_classical_thermal_displacements_percent_of_harmonic": 29, "four_phonon_percent_of_heat_carrying_phonons_scattering": 19, "tunnelling_percent_of_conductivity": 13}, "ground_state": {"method": "r²SCAN", "program": "dft", "energy_above_hull_meV_per_atom": 25, "magnetic_order": "ferromagnetic"}, "notes_on_the_results": {"notes": ["Its phonons live so long that scattering by electrons, which is left out, may well dominate. So the conductivity may be several times too high, and fall too fast with temperature.", "The conductivity would be 21% higher without four-phonon scattering, and unchanged in the relaxation-time approximation.", "Our own correction for the longest sound waves, which phono3py's mesh samples poorly, gives 14% of the conductivity.", "The grains' walls are taken to scatter every phonon. The conductivity in grains includes 0.21 W/(m K) of tunnelling, which was calculated again with the walls' scattering added to the modes' widths.", "Tunnelling isn't calculated again for the mean values without four-phonon scattering and with one isotope of each element, but is held at 0.21 W/(m K).", "By the fitted force constants, the lowest optical mode at Γ is 61 cm⁻¹, with 92% of its kinetic energy on Au; and the lowest mode of the waves that double the cell, at L, is 35 cm⁻¹, moving the atoms mostly across the wavevector, with 45% of its kinetic energy on Se, 40% on Au and 14% on Cr. Under 40 cm⁻¹ the fit can be off by tens of cm⁻¹, and can hide a weak instability. A mode can be low because its atoms are heavy, so these shares needn't show which atom is held most loosely.", "A separate calculation of its harmonic spectrum, by frozen waves, found no imaginary mode at its own wavevectors."]}, "run_times": {"this_property": ["Drawing of randomly displaced supercells: 1 s on 4 vCPUs (AMD EPYC).", "r²SCAN single point, 48 runs (spin-polarised): from 49 s (42 atoms, 24 k-points) to 3.2 min (70 atoms, 30 k-points) on 16 vCPUs (AMD EPYC), summing to 83 min.", "phono3py and FourPhonon, phonon Boltzmann transport with three-phonon scattering and randomly sampled four-phonon processes, after a fit of force constants to given forces (14 atoms, 729 three-phonon q-points): 1.9 min on 16 vCPUs (AMD EPYC).", "Together these used 23 vCPU-hours."]}}